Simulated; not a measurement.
{"formula": "Sr2PrSbO6", "space_group": "P2_1/c", "property": "effective masses", "method": {"name": "r²SCAN without spin–orbit coupling or phonons, as the bare bands' conductivity masses, averaged over each edge's carriers at 300 K", "program": "Our DFT code and BoltzTraP2 26.3.1"}, "notes": ["A carrier's mass is the harmonic mean over directions.", "The distance to the next band is the least at one k-point, among the states within 0.1 eV of the edge.", "Spin–orbit coupling on its heavy atoms can change the masses markedly.", "Real 4f levels, which are left out, can lie within the gap, and then take the place of a band edge.", "Coordinates of k are in the reciprocal axes of the conventional cell.", "The remaining notes are on the crystal's structure and ground state.", "Pr is calculated as trivalent, with its 4f electrons held in the core, so their moment and levels are left out. Its PAW file is pslibrary's, regenerated with an added f projector that was set by agreement with VASP.", "Pr's filled 4f level can really lie above the anions' bands, and narrow the gap greatly.", "The gap in r²SCAN is usually too narrow, unless a real 4f level lies inside it.", "The ground state's values with spin–orbit coupling are our DFT code's without it, plus the changes that VASP finds in r²SCAN, since our DFT code can't add it with our PAW files that hold 4f electrons in the core."], "caution": "Some of these results are doubtful; see the notes after them.", "values": {"electron_mass_mₑ": 0.6, "electron_masses_by_direction_mₑ": {"at 4° from the normal to the ab plane": 0.54, "along b": 0.6, "at 4° from a": 0.68}, "electron_density_of_states_mass_mₑ": 0.6, "effective_density_of_conduction_states_at_300_K_per_cm3": 1.2e+19, "conduction_bottom_at": "Γ", "distance_to_the_next_conduction_band_eV": 0.1, "hole_mass_mₑ": 4.3, "hole_masses_by_direction_mₑ": {"along b": 3.9, "at 16° from the normal to the ab plane": 4.0, "at 16° from a": 5.4}, "hole_density_of_states_mass_mₑ": 8.9, "effective_density_of_valence_states_at_300_K_per_cm3": 6.6e+20, "valence_top_at": "zone-boundary point k = (0, 0.5, 0.5)", "distance_to_the_next_valence_band_eV": 0.0}, "structure": {"cell": {"a": 5.898, "b": 6.03, "c": 10.241, "beta": 124.74}, "sites": [["Sr", "4e", 0.2617, 0.0432, 0.7498], ["Pr", "2a", 0, 0, 0], ["Sb", "2d", 0.5, 0, 0.5], ["O", "4e", 0.1801, 0.0342, 0.2731], ["O", "4e", 0.2746, 0.6869, 0.0462], ["O", "4e", 0.3721, 0.2283, 0.0536]], "relaxed_in": "r²SCAN", "starting_structure": "a calculated one from the Open Quantum Materials Database"}, "ground_state": {"method": "r²SCAN", "program": "our DFT code", "energy_above_hull_meV_per_atom": 0, "magnetic_order_without_4f_moments": "none"}, "notes_on_the_results": {"notes": ["Two bands meet at the valence top.", "The remaining notes are on the crystal's structure and ground state.", "Learned potentials relaxed some other structures of this formula and put them higher, and DFT didn't calculate them, so one may still be lower."], "on_the_method": {"known_error": "We have no test on bands as narrow as its holes', whose masses depend strongly on the functional, and whose real carriers often hop as small polarons."}}, "run_times": {"this_property": ["Our DFT code, r²SCAN single point with band energies, 5 runs (20 atoms, 36 k-points): from 11 s (bands at 63 k-points) to 29 s (bands at 320 k-points) on 16 vCPUs (AMD EPYC), summing to 92 s.", "Our DFT code, r²SCAN single point with band energies (20 atoms, 36 k-points, bands at 1 k-point): 21 s on 4 vCPUs (AMD EPYC).", "BoltzTraP2, band interpolation and Boltzmann transport (20 atoms, 8 bands, 572 irreducible k-points): 7 s on 4 vCPUs (AMD EPYC).", "Together these used 26 vCPU-minutes."]}}